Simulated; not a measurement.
{"material": "amorphous Y₀.₆Zn₀.₄O₁.₃ on InAs", "family": "amorphous insulators on silicon, germanium and other cubic channels", "design": {"channel": "InAs", "host": "Y", "guest": "Zn", "share": 0.4, "nitrogen": 0}, "what": "one periodic stack of amorphous Y₀.₆Zn₀.₄O₁.₃ and InAs(001), with two interfaces", "formula": "In48Y42Zn28As40O103", "method": "A stack is periodic, with two abrupt interfaces on InAs(001), and has no native oxide, interlayer, hydrogen or fixed charge. Both of the channel's faces end in In. The insulator has just enough extra anions to take the electrons of the faces' cut bonds. The insulator was melted and quenched between the faces by the learned potential PET-MAD, with every mass set to 25 u, under restraints that keep the channel whole, its back bonds free of anions, the anions apart and the film unpolarised. Then r²SCAN relaxed it for up to about eight steps at one k-point, with the channel's inner planes held, and lined up the two sides by the potentials at their atoms. The insulator's edges are medians over 6 cells of the glass alone, which PET-MAD quenched and r²SCAN relaxed. They are from PBE0 with 1/ε∞ of exact exchange, in one snapshot of PET-MAD's zero-point and 300 K vibrations. The channel's edges are HSE06's at r²SCAN's lattice, with the valence edge raised as spin–orbit coupling raises r²SCAN's. The code is our DFT code, but for the channel's lattice and spin–orbit shift and the glass's ε∞, which are VASP's.", "check_against_measurements": {"summary": "This method failed its check, against internal photoemission from one group on 12 channels and photoemission from seven groups on silicon. Between channels, a change in the insulator's conduction edge over the channel's valence edge was 0.68 eV off (root mean square), where 0.5 was allowed and predicting no change gives 0.70. A change of insulator was 0.69 eV off for electrons, against 0.64, and 0.87 for holes, against 0.92. Without silica, both were about twice as far off as predicting no change. Against internal photoemission, the conduction edges of insulators other than silica lay 0.5 eV too low on silicon, on average, and 0.5 eV too high on germanium. Barriers for holes were 0.7 eV too high on average, and Al₂O₃'s and HfO₂'s on silicon 0.9 to 2.3 eV too high. Nine of the alloy channels weren't compared, SiGe among them. The channel's gap, which the barrier for electrons subtracts, is unchecked, as are the density, the permittivity and the bonds.", "properties": {}}, "caveats": ["The potential feels no long-range field, and it sets where the ions near the interface end up, and so the interface's dipole. Melting eight pairs again in r²SCAN moved their mean barriers by up to 0.7 eV, and the standard errors leave that out.", "A stack has a gap if r²SCAN gives it over 0.3 eV at its one k-point. The others are averaged in, and the mean is unsound if they are the majority.", "By our own rule, a cell is partly crystallised if its cations' strongest Bragg peak is over half a perfect crystal's. Glassy ones have 0.15 to 0.4 of it, and some lie between.", "The hybrid's gaps of these glasses can miss those of real films by about 2 eV either way. Silica's is 9.9 eV against a measured 8.9 (Afanas'ev and Stesmans, 2000)."], "this_stack": {"electron_barrier_ev": 2.452, "hole_barrier_ev": 2.078, "r2scan_gap_at_one_k_point_ev": 1.253}, "mean_of_all_stacks": {"electron_barrier_ev": 2.36, "hole_barrier_ev": 2.172, "percent_with_a_gap": 100.0}, "partly_crystallised": false, "strongest_bragg_peak_of_the_cations": 0.188, "mean_atom_of_the_channel_faces": {"bonds_to_insulator_anions": 2.188, "bonds_to_insulator_cations": 0.125, "bonds_along_the_face": 0.0, "share_with_under_four_bonds": 0.062}, "largest_force_left_ev_angstrom": 0.029, "quench_ps": 14.7, "structure_from_learned_potential": {"lattice_angstrom": [[12.219, 0.0, 0.0], [0.0, 12.219, 0.0], [0.0, 0.0, 33.542]], "sites_fractional": [["In", 0.0031, 0.0726, 0.4596], ["In", 0.2546, 0.2548, 0.4523], ["In", 0.0106, 0.4719, 0.4738], ["In", 0.255, 0.7632, 0.4371], ["In", 0.5173, 0.0, 0.4635], ["In", 0.7448, 0.2368, 0.4684], ["In", 0.5345, 0.5523, 0.4552], ["In", 0.7698, 0.7425, 0.4496], ["As", 0.1261, 0.3861, 0.413], ["As", 0.3834, 0.1179, 0.4141], ["As", 0.1084, 0.8978, 0.4109], ["As", 0.388, 0.6301, 0.4043], ["As", 0.6276, 0.3792, 0.4176], ["As", 0.8646, 0.1447, 0.4074], ["As", 0.6336, 0.8774, 0.413], ["As", 0.9059, 0.6164, 0.4119], ["In", 0.0042, 0.2593, 0.3641], ["In", 0.2519, 0.0041, 0.3649], ["In", 0.0018, 0.753, 0.3637], ["In", 0.2503, 0.5011, 0.3633], ["In", 0.5053, 0.2548, 0.3679], ["In", 0.7532, 0.0024, 0.3642], ["In", 0.5119, 0.7618, 0.3618], ["In", 0.7566, 0.5029, 0.3683], ["As", 0.125, 0.125, 0.3187], ["As", 0.375, 0.375, 0.3187], ["As", 0.125, 0.625, 0.3187], ["As", 0.375, 0.875, 0.3187], ["As", 0.625, 0.125, 0.3187], ["As", 0.875, 0.375, 0.3187], ["As", 0.625, 0.625, 0.3187], ["As", 0.875, 0.875, 0.3187], ["In", 0.0, 0.0, 0.2732], ["In", 0.25, 0.25, 0.2732], ["In", 0.0, 0.5, 0.2732], ["In", 0.25, 0.75, 0.2732], ["In", 0.5, 0.0, 0.2732], ["In", 0.75, 0.25, 0.2732], ["In", 0.5, 0.5, 0.2732], ["In", 0.75, 0.75, 0.2732], ["As", 0.125, 0.375, 0.2277], ["As", 0.375, 0.125, 0.2277], ["As", 0.125, 0.875, 0.2277], ["As", 0.375, 0.625, 0.2277], ["As", 0.625, 0.375, 0.2277], ["As", 0.875, 0.125, 0.2277], ["As", 0.625, 0.875, 0.2277], ["As", 0.875, 0.625, 0.2277], ["In", 0.0, 0.25, 0.1821], ["In", 0.25, 0.0, 0.1821], ["In", 0.0, 0.75, 0.1821], ["In", 0.25, 0.5, 0.1821], ["In", 0.5, 0.25, 0.1821], ["In", 0.75, 0.0, 0.1821], ["In", 0.5, 0.75, 0.1821], ["In", 0.75, 0.5, 0.1821], ["As", 0.125, 0.125, 0.1366], ["As", 0.375, 0.375, 0.1366], ["As", 0.125, 0.625, 0.1366], ["As", 0.375, 0.875, 0.1366], ["As", 0.625, 0.125, 0.1366], ["As", 0.875, 0.375, 0.1366], ["As", 0.625, 0.625, 0.1366], ["As", 0.875, 0.875, 0.1366], ["In", 0.9986, 0.0007, 0.0928], ["In", 0.2549, 0.2468, 0.0901], ["In", 0.9955, 0.5021, 0.0901], ["In", 0.2482, 0.7541, 0.0901], ["In", 0.5, 0.9946, 0.089], ["In", 0.7435, 0.2598, 0.0913], ["In", 0.5068, 0.4941, 0.0894], ["In", 0.7485, 0.7512, 0.0897], ["As", 0.1275, 0.3774, 0.0442], ["As", 0.3731, 0.1173, 0.0425], ["As", 0.1191, 0.8834, 0.0446], ["As", 0.3778, 0.624, 0.047], ["As", 0.6341, 0.3787, 0.0386], ["As", 0.8781, 0.1352, 0.0507], ["As", 0.628, 0.8716, 0.0391], ["As", 0.864, 0.6187, 0.0422], ["In", 0.0133, 0.2396, 0.0023], ["In", 0.2302, 0.0127, 0.9948], ["In", 0.9998, 0.7434, 0.0034], ["In", 0.2349, 0.519, 0.0012], ["In", 0.509, 0.2373, 0.9991], ["In", 0.7361, 0.0409, 0.0049], ["In", 0.5243, 0.7099, 0.9983], ["In", 0.7478, 0.5153, 0.984], ["Y", 0.9183, 0.279, 0.5383], ["Zn", 0.4743, 0.3649, 0.6095], ["O", 0.314, 0.3516, 0.5906], ["O", 0.6542, 0.8037, 0.5674], ["Zn", 0.9703, 0.3713, 0.6287], ["O", 0.6666, 0.9076, 0.9155], ["Y", 0.7893, 0.8653, 0.6494], ["O", 0.6117, 0.2425, 0.6153], ["O", 0.5573, 0.5706, 0.7187], ["O", 0.4443, 0.3303, 0.6654], ["O", 0.7936, 0.7265, 0.8696], ["Y", 0.0527, 0.247, 0.7353], ["Y", 0.0711, 0.561, 0.5741], ["Zn", 0.4369, 0.2427, 0.9043], ["O", 0.7866, 0.6414, 0.7664], ["O", 0.2059, 0.8795, 0.8277], ["O", 0.8652, 0.3837, 0.4817], ["O", 0.4161, 0.9784, 0.6761], ["Zn", 0.2994, 0.727, 0.5387], ["O", 0.9313, 0.251, 0.9504], ["O", 0.6237, 0.1329, 0.9713], ["O", 0.295, 0.1652, 0.9011], ["O", 0.4988, 0.0136, 0.7906], ["O", 0.4823, 0.8249, 0.7378], ["Y", 0.7161, 0.4035, 0.5922], ["O", 0.0816, 0.1959, 0.7969], ["O", 0.1103, 0.669, 0.6296], ["O", 0.7655, 0.426, 0.66], ["Y", 0.9013, 0.3563, 0.8993], ["O", 0.0592, 0.5628, 0.7816], ["O", 0.9635, 0.8606, 0.6704], ["Y", 0.6651, 0.7667, 0.7432], ["O", 0.5447, 0.6741, 0.7933], ["Zn", 0.8022, 0.8674, 0.9368], ["O", 0.8734, 0.3559, 0.8242], ["O", 0.7042, 0.0651, 0.5629], ["Zn", 0.7821, 0.3884, 0.7767], ["Zn", 0.5247, 0.7552, 0.5313], ["Zn", 0.2409, 0.0904, 0.6049], ["O", 0.7473, 0.2606, 0.8903], ["Zn", 0.2412, 0.2557, 0.946], ["O", 0.4592, 0.899, 0.5105], ["O", 0.3967, 0.4961, 0.7767], ["Y", 0.8413, 0.9777, 0.5363], ["Zn", 0.4361, 0.1279, 0.8249], ["O", 0.1012, 0.9876, 0.8923], ["Y", 0.4678, 0.5339, 0.915], ["O", 0.9973, 0.7486, 0.5643], ["O", 0.9021, 0.9586, 0.5972], ["Zn", 0.6915, 0.0391, 0.6968], ["O", 0.9103, 0.3952, 0.7404], ["Y", 0.815, 0.6895, 0.5575], ["O", 0.5738, 0.4995, 0.6236], ["O", 0.0067, 0.5041, 0.8715], ["O", 0.6393, 0.7763, 0.6732], ["O", 0.0671, 0.8381, 0.7505], ["O", 0.8567, 0.2586, 0.6001], ["Zn", 0.4545, 0.0062, 0.7344], ["O", 0.4584, 0.6153, 0.506], ["O", 0.5968, 0.579, 0.9678], ["Y", 0.5921, 0.4286, 0.6845], ["Y", 0.2912, 0.7179, 0.6219], ["Zn", 0.9827, 0.4651, 0.8165], ["Zn", 0.7313, 0.1325, 0.6158], ["O", 0.2527, 0.5907, 0.566], ["O", 0.6624, 0.4544, 0.8094], ["O", 0.3067, 0.3529, 0.5006], ["O", 0.2958, 0.5425, 0.9439], ["O", 0.4014, 0.3006, 0.9571], ["Zn", 0.3914, 0.3845, 0.8229], ["Y", 0.2182, 0.4813, 0.7629], ["O", 0.6054, 0.1336, 0.4849], ["Zn", 0.6536, 0.0124, 0.8003], ["O", 0.9678, 0.5917, 0.6901], ["O", 0.8334, 0.0193, 0.954], ["Zn", 0.1216, 0.0608, 0.5331], ["O", 0.1242, 0.4284, 0.6279], ["O", 0.0653, 0.3978, 0.5323], ["Y", 0.2593, 0.7316, 0.9446], ["Zn", 0.3654, 0.9595, 0.5547], ["Zn", 0.5584, 0.509, 0.7716], ["O", 0.2958, 0.9746, 0.751], ["O", 0.6418, 0.994, 0.6405], ["O", 0.6751, 0.3329, 0.7334], ["O", 0.2666, 0.0964, 0.5502], ["O", 0.2733, 0.9139, 0.9472], ["Y", 0.542, 0.7993, 0.895], ["Y", 0.8225, 0.277, 0.6973], ["O", 0.2058, 0.8349, 0.6648], ["O", 0.9776, 0.6017, 0.5115], ["Y", 0.4004, 0.661, 0.7266], ["O", 0.8378, 0.8131, 0.5028], ["O", 0.2787, 0.1003, 0.8276], ["Zn", 0.1127, 0.5326, 0.6697], ["O", 0.1283, 0.1714, 0.4852], ["O", 0.5661, 0.121, 0.7131], ["O", 0.4438, 0.7303, 0.9432], ["O", 0.9088, 0.4922, 0.5982], ["Y", 0.1509, 0.0229, 0.7883], ["O", 0.8412, 0.0372, 0.8706], ["O", 0.3467, 0.5881, 0.8685], ["O", 0.9985, 0.2117, 0.872], ["O", 0.9929, 0.7699, 0.8446], ["Zn", 0.0995, 0.8406, 0.8784], ["O", 0.4767, 0.3819, 0.8745], ["Y", 0.5787, 0.1955, 0.5465], ["Y", 0.1719, 0.2418, 0.8545], ["Y", 0.0792, 0.7416, 0.6964], ["O", 0.8433, 0.5107, 0.9332], ["Zn", 0.855, 0.5669, 0.6487], ["Y", 0.8527, 0.882, 0.8375], ["O", 0.0213, 0.96, 0.5112], ["O", 0.1357, 0.6965, 0.8999], ["O", 0.9525, 0.991, 0.7967], ["O", 0.7684, 0.913, 0.7167], ["O", 0.5718, 0.6325, 0.8763], ["O", 0.8884, 0.1624, 0.7446], ["Y", 0.8965, 0.162, 0.8178], ["Zn", 0.4093, 0.6252, 0.8203], ["O", 0.2501, 0.853, 0.5763], ["O", 0.2289, 0.4003, 0.8267], ["O", 0.2975, 0.1544, 0.652], ["O", 0.7277, 0.2999, 0.5313], ["Y", 0.1181, 0.7387, 0.7992], ["O", 0.9212, 0.7767, 0.9487], ["Y", 0.5816, 0.6777, 0.6203], ["O", 0.8175, 0.1077, 0.6659], ["O", 0.7056, 0.8669, 0.8002], ["Y", 0.9354, 0.9819, 0.7317], ["O", 0.2046, 0.7442, 0.4941], ["O", 0.8748, 0.1323, 0.5019], ["O", 0.4395, 0.7179, 0.5795], ["Y", 0.1913, 0.5107, 0.8863], ["Y", 0.4869, 0.1277, 0.6487], ["O", 0.0967, 0.0722, 0.7231], ["Y", 0.9348, 0.654, 0.8991], ["Y", 0.975, 0.0906, 0.9186], ["Y", 0.3833, 0.477, 0.54], ["O", 0.2218, 0.5975, 0.7077], ["O", 0.721, 0.5449, 0.5527], ["Zn", 0.6004, 0.9504, 0.5839], ["O", 0.4286, 0.704, 0.6625], ["O", 0.2978, 0.7011, 0.783], ["Zn", 0.4988, 0.8483, 0.6776], ["O", 0.1349, 0.1428, 0.9712], ["O", 0.1436, 0.6621, 0.988], ["O", 0.0545, 0.1792, 0.5691], ["Y", 0.6906, 0.0938, 0.9098], ["O", 0.7881, 0.694, 0.6227], ["O", 0.5223, 0.3707, 0.5549], ["Y", 0.2638, 0.3299, 0.6571], ["O", 0.1938, 0.3556, 0.7186], ["O", 0.1642, 0.3517, 0.9105], ["O", 0.6854, 0.611, 0.4746], ["Y", 0.3799, 0.8676, 0.7981], ["O", 0.1204, 0.0235, 0.6307], ["Y", 0.2336, 0.9975, 0.6879], ["Y", 0.0277, 0.7746, 0.502], ["Y", 0.1992, 0.2826, 0.5468], ["Zn", 0.7545, 0.4832, 0.5019], ["Zn", 0.9055, 0.5583, 0.7425], ["Y", 0.6263, 0.2978, 0.8456], ["Y", 0.2829, 0.9932, 0.8852], ["Y", 0.9709, 0.1214, 0.6261], ["O", 0.9941, 0.2621, 0.6696], ["Zn", 0.5917, 0.2157, 0.7597], ["O", 0.4843, 0.2664, 0.7996], ["O", 0.7005, 0.1612, 0.8035], ["O", 0.4748, 0.054, 0.5835], ["O", 0.4194, 0.8844, 0.8621], ["Y", 0.0655, 0.8565, 0.6115], ["O", 0.5382, 0.1467, 0.8748], ["Y", 0.6936, 0.6306, 0.8292]]}, "structure_after_r2scan": {"lattice_angstrom": [[12.219, 0.0, 0.0], [0.0, 12.219, 0.0], [0.0, 0.0, 33.542]], "sites_fractional": [["In", 0.9957, 0.0639, 0.4599], ["In", 0.2477, 0.2445, 0.4532], ["In", 0.0062, 0.4575, 0.475], ["In", 0.2541, 0.7636, 0.4397], ["In", 0.5093, 0.9905, 0.4643], ["In", 0.7388, 0.2268, 0.4708], ["In", 0.5285, 0.5439, 0.4557], ["In", 0.7629, 0.7367, 0.45], ["As", 0.1235, 0.38, 0.4133], ["As", 0.3809, 0.1136, 0.4145], ["As", 0.1093, 0.8961, 0.4108], ["As", 0.3842, 0.629, 0.4055], ["As", 0.6247, 0.3735, 0.4187], ["As", 0.86, 0.1415, 0.4078], ["As", 0.63, 0.8741, 0.4133], ["As", 0.9028, 0.6143, 0.4121], ["In", 0.0007, 0.2548, 0.3646], ["In", 0.251, 0.0023, 0.3649], ["In", 0.0008, 0.7515, 0.3644], ["In", 0.2481, 0.4996, 0.3642], ["In", 0.5028, 0.2523, 0.3685], ["In", 0.7511, 0.9998, 0.3645], ["In", 0.5082, 0.7583, 0.3624], ["In", 0.7537, 0.5, 0.3692], ["As", 0.125, 0.125, 0.3187], ["As", 0.375, 0.375, 0.3187], ["As", 0.125, 0.625, 0.3187], ["As", 0.375, 0.875, 0.3187], ["As", 0.625, 0.125, 0.3187], ["As", 0.875, 0.375, 0.3187], ["As", 0.625, 0.625, 0.3187], ["As", 0.875, 0.875, 0.3187], ["In", 0.0, 0.0, 0.2732], ["In", 0.25, 0.25, 0.2732], ["In", 0.0, 0.5, 0.2732], ["In", 0.25, 0.75, 0.2732], ["In", 0.5, 0.0, 0.2732], ["In", 0.75, 0.25, 0.2732], ["In", 0.5, 0.5, 0.2732], ["In", 0.75, 0.75, 0.2732], ["As", 0.125, 0.375, 0.2277], ["As", 0.375, 0.125, 0.2277], ["As", 0.125, 0.875, 0.2277], ["As", 0.375, 0.625, 0.2277], ["As", 0.625, 0.375, 0.2277], ["As", 0.875, 0.125, 0.2277], ["As", 0.625, 0.875, 0.2277], ["As", 0.875, 0.625, 0.2277], ["In", 0.0, 0.25, 0.1821], ["In", 0.25, 0.0, 0.1821], ["In", 0.0, 0.75, 0.1821], ["In", 0.25, 0.5, 0.1821], ["In", 0.5, 0.25, 0.1821], ["In", 0.75, 0.0, 0.1821], ["In", 0.5, 0.75, 0.1821], ["In", 0.75, 0.5, 0.1821], ["As", 0.125, 0.125, 0.1366], ["As", 0.375, 0.375, 0.1366], ["As", 0.125, 0.625, 0.1366], ["As", 0.375, 0.875, 0.1366], ["As", 0.625, 0.125, 0.1366], ["As", 0.875, 0.375, 0.1366], ["As", 0.625, 0.625, 0.1366], ["As", 0.875, 0.875, 0.1366], ["In", 0.9994, 0.9995, 0.0926], ["In", 0.2567, 0.2438, 0.0896], ["In", 0.9975, 0.4997, 0.0899], ["In", 0.2488, 0.7528, 0.0897], ["In", 0.5024, 0.9915, 0.0888], ["In", 0.7449, 0.2577, 0.091], ["In", 0.5078, 0.4923, 0.0892], ["In", 0.7505, 0.7488, 0.0892], ["As", 0.1269, 0.3724, 0.0442], ["As", 0.3718, 0.1099, 0.0427], ["As", 0.1168, 0.8782, 0.0448], ["As", 0.3774, 0.6209, 0.0472], ["As", 0.6332, 0.3743, 0.0384], ["As", 0.8784, 0.1318, 0.0507], ["As", 0.6266, 0.8654, 0.0388], ["As", 0.8646, 0.6132, 0.0423], ["In", 0.0151, 0.2316, 0.0016], ["In", 0.2303, 0.0015, 0.9946], ["In", 0.0017, 0.7362, 0.0026], ["In", 0.2349, 0.5147, 0.0018], ["In", 0.5092, 0.2286, 0.9996], ["In", 0.737, 0.0331, 0.0055], ["In", 0.5228, 0.7017, 0.9971], ["In", 0.7481, 0.508, 0.9841], ["Y", 0.9106, 0.2671, 0.54], ["Zn", 0.466, 0.3497, 0.6099], ["O", 0.3068, 0.3383, 0.5915], ["O", 0.6412, 0.7874, 0.5688], ["Zn", 0.9641, 0.3543, 0.6299], ["O", 0.6618, 0.894, 0.9166], ["Y", 0.7799, 0.8505, 0.6506], ["O", 0.6038, 0.2276, 0.6161], ["O", 0.5463, 0.5518, 0.7184], ["O", 0.4364, 0.312, 0.6661], ["O", 0.7878, 0.7111, 0.8698], ["Y", 0.0466, 0.2311, 0.7362], ["Y", 0.0608, 0.5467, 0.5748], ["Zn", 0.4339, 0.229, 0.9046], ["O", 0.7796, 0.6262, 0.7665], ["O", 0.1994, 0.864, 0.8286], ["O", 0.8585, 0.3721, 0.4826], ["O", 0.4072, 0.9626, 0.6766], ["Zn", 0.2866, 0.7121, 0.5396], ["O", 0.9297, 0.2374, 0.9506], ["O", 0.6235, 0.1236, 0.9724], ["O", 0.2932, 0.1507, 0.9023], ["O", 0.4919, 0.9979, 0.7912], ["O", 0.4744, 0.8081, 0.739], ["Y", 0.7079, 0.3896, 0.5921], ["O", 0.076, 0.1801, 0.7978], ["O", 0.1009, 0.6537, 0.6302], ["O", 0.7581, 0.4096, 0.6605], ["Y", 0.8966, 0.3417, 0.8995], ["O", 0.0543, 0.5465, 0.7825], ["O", 0.9547, 0.846, 0.6717], ["Y", 0.6568, 0.7525, 0.7442], ["O", 0.5417, 0.6568, 0.7942], ["Zn", 0.798, 0.8543, 0.9377], ["O", 0.8657, 0.3406, 0.8248], ["O", 0.6961, 0.0493, 0.5635], ["Zn", 0.7752, 0.3703, 0.7767], ["Zn", 0.5123, 0.7422, 0.5323], ["Zn", 0.2327, 0.0719, 0.6051], ["O", 0.7412, 0.2477, 0.8914], ["Zn", 0.2415, 0.2439, 0.9468], ["O", 0.4478, 0.8856, 0.5097], ["O", 0.3901, 0.4817, 0.7777], ["Y", 0.8351, 0.9677, 0.5367], ["Zn", 0.4298, 0.1127, 0.8252], ["O", 0.0996, 0.9744, 0.894], ["Y", 0.4653, 0.5193, 0.9154], ["O", 0.9869, 0.7331, 0.565], ["O", 0.8945, 0.9423, 0.5977], ["Zn", 0.682, 0.024, 0.6973], ["O", 0.9043, 0.3788, 0.7409], ["Y", 0.8022, 0.68, 0.5586], ["O", 0.5654, 0.4839, 0.6238], ["O", 0.0018, 0.4882, 0.8717], ["O", 0.6305, 0.7608, 0.6744], ["O", 0.061, 0.8229, 0.7517], ["O", 0.8491, 0.2409, 0.6016], ["Zn", 0.4459, 0.9918, 0.735], ["O", 0.4518, 0.6023, 0.5066], ["O", 0.5961, 0.5688, 0.9686], ["Y", 0.5848, 0.4102, 0.6845], ["Y", 0.282, 0.703, 0.6225], ["Zn", 0.9755, 0.4488, 0.8165], ["Zn", 0.7243, 0.118, 0.6165], ["O", 0.2425, 0.5748, 0.5663], ["O", 0.6561, 0.4369, 0.8092], ["O", 0.298, 0.3399, 0.5019], ["O", 0.2929, 0.5295, 0.9443], ["O", 0.4016, 0.2892, 0.9574], ["Zn", 0.3869, 0.3689, 0.823], ["Y", 0.2118, 0.4649, 0.7632], ["O", 0.5979, 0.1233, 0.4855], ["Zn", 0.6466, 0.9986, 0.8006], ["O", 0.9597, 0.5768, 0.6904], ["O", 0.831, 0.006, 0.955], ["Zn", 0.1134, 0.0476, 0.5328], ["O", 0.117, 0.4118, 0.6289], ["O", 0.0583, 0.3841, 0.5329], ["Y", 0.2604, 0.7183, 0.9408], ["Zn", 0.3562, 0.9454, 0.5549], ["Zn", 0.5521, 0.4945, 0.7718], ["O", 0.2885, 0.9599, 0.7518], ["O", 0.6346, 0.9795, 0.6411], ["O", 0.6689, 0.3157, 0.7334], ["O", 0.2581, 0.082, 0.5504], ["O", 0.2738, 0.9001, 0.9481], ["Y", 0.5432, 0.7829, 0.8933], ["Y", 0.8163, 0.26, 0.6976], ["O", 0.1963, 0.8184, 0.6657], ["O", 0.9656, 0.5867, 0.512], ["Y", 0.3919, 0.6453, 0.7268], ["O", 0.8284, 0.8031, 0.5041], ["O", 0.2727, 0.0835, 0.8287], ["Zn", 0.1053, 0.5189, 0.6695], ["O", 0.1221, 0.1599, 0.4855], ["O", 0.5565, 0.105, 0.7137], ["O", 0.4447, 0.7171, 0.9419], ["O", 0.9016, 0.473, 0.5988], ["Y", 0.1431, 0.007, 0.7889], ["O", 0.8365, 0.0232, 0.8717], ["O", 0.3424, 0.5804, 0.8706], ["O", 0.993, 0.198, 0.8725], ["O", 0.9868, 0.7572, 0.8448], ["Zn", 0.095, 0.8281, 0.8778], ["O", 0.4723, 0.3682, 0.8747], ["Y", 0.5707, 0.1817, 0.5475], ["Y", 0.1673, 0.226, 0.8554], ["Y", 0.07, 0.7265, 0.6975], ["O", 0.8439, 0.4978, 0.934], ["Zn", 0.8462, 0.5498, 0.649], ["Y", 0.8458, 0.8678, 0.8379], ["O", 0.014, 0.9473, 0.5099], ["O", 0.1292, 0.6809, 0.8989], ["O", 0.9456, 0.9765, 0.7973], ["O", 0.7595, 0.8982, 0.7176], ["O", 0.5711, 0.6137, 0.8769], ["O", 0.8826, 0.1478, 0.7456], ["Y", 0.8909, 0.1473, 0.8181], ["Zn", 0.4033, 0.6086, 0.8208], ["O", 0.2405, 0.8383, 0.5768], ["O", 0.2245, 0.3856, 0.8279], ["O", 0.2885, 0.1378, 0.6523], ["O", 0.7217, 0.2835, 0.5335], ["Y", 0.1124, 0.7221, 0.8], ["O", 0.9178, 0.7636, 0.9487], ["Y", 0.5717, 0.6627, 0.6215], ["O", 0.8106, 0.0904, 0.6672], ["O", 0.6976, 0.8527, 0.8015], ["Y", 0.9269, 0.9676, 0.7322], ["O", 0.1933, 0.728, 0.4942], ["O", 0.8689, 0.1219, 0.5024], ["O", 0.4289, 0.702, 0.5802], ["Y", 0.1872, 0.495, 0.8861], ["Y", 0.4777, 0.1124, 0.6491], ["O", 0.089, 0.0561, 0.7241], ["Y", 0.9317, 0.6409, 0.8989], ["Y", 0.9704, 0.0765, 0.9187], ["Y", 0.3765, 0.4639, 0.5405], ["O", 0.2139, 0.5815, 0.7084], ["O", 0.7165, 0.5309, 0.5523], ["Zn", 0.5924, 0.9363, 0.5849], ["O", 0.4194, 0.6891, 0.6629], ["O", 0.2917, 0.686, 0.7837], ["Zn", 0.49, 0.8329, 0.6788], ["O", 0.1363, 0.1334, 0.9728], ["O", 0.1468, 0.6586, 0.9874], ["O", 0.0463, 0.1638, 0.5697], ["Y", 0.6858, 0.0806, 0.9103], ["O", 0.7785, 0.6788, 0.6236], ["O", 0.5147, 0.3554, 0.555], ["Y", 0.2563, 0.313, 0.6582], ["O", 0.1886, 0.3378, 0.7199], ["O", 0.1613, 0.3372, 0.9111], ["O", 0.6803, 0.6033, 0.4738], ["Y", 0.372, 0.8525, 0.7988], ["O", 0.1123, 0.0065, 0.6315], ["Y", 0.225, 0.9813, 0.6886], ["Y", 0.0169, 0.76, 0.503], ["Y", 0.1916, 0.2689, 0.5481], ["Zn", 0.7555, 0.4802, 0.5006], ["Zn", 0.897, 0.5411, 0.7423], ["Y", 0.6213, 0.2823, 0.8458], ["Y", 0.2811, 0.979, 0.8861], ["Y", 0.9635, 0.1046, 0.627], ["O", 0.9881, 0.2445, 0.6706], ["Zn", 0.584, 0.2009, 0.7599], ["O", 0.4776, 0.2502, 0.8], ["O", 0.6946, 0.1472, 0.8042], ["O", 0.4659, 0.0392, 0.584], ["O", 0.414, 0.8669, 0.8629], ["Y", 0.0559, 0.8404, 0.6127], ["O", 0.534, 0.1313, 0.8752], ["Y", 0.6903, 0.6114, 0.8291]]}, "definitions": "The barrier for holes is the channel's valence edge less the insulator's, and that for electrons is the insulator's conduction edge less the channel's. By our own rule, the glass's valence edge passes over one filled level for every 20 anions, which in oxides usually puts it 0.2 to 0.7 eV under the highest, and with nitrogen can put it further. Its conduction edge passes over up to as many empty levels that are spread over fewer than ten atoms.", "run_times": ["r²SCAN and HSE06 on the channel's crystal in our DFT code (8 atoms): 52 s on 16 vCPUs (AMD EPYC).", "melt, quench and vibrations of the glass with PET-MAD, 6 runs (108 atoms): 1,004 to 2,085 s each on 4 vCPUs (AMD EPYC, Intel Xeon).", "r²SCAN relaxation of the glass in our DFT code, 6 runs (108 atoms): 96 to 757 s each on 16 vCPUs (AMD EPYC, Intel Xeon).", "levels of the glass in our DFT code, once with HSE06 and twice with dielectric-dependent PBE0, 6 runs (108 atoms): 250 to 491 s each on 16 vCPUs (AMD EPYC, Intel Xeon).", "melt and quench of the insulator on the channel with PET-MAD, 10 runs (261 atoms): 808 to 1,830 s each on 16 vCPUs (AMD EPYC, Intel Xeon).", "r²SCAN relaxation of the stack in our DFT code, 10 runs (261 atoms): 241 to 1,150 s each on 16 vCPUs (AMD EPYC, Intel Xeon)."]}